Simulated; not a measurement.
{"material": "LuAgSn", "space_group": "P-62m (189)", "method": "Plane-wave PAW DFT in our DFT code, on a perfect, fully ordered crystal, which may really be disordered, or stable only at another pressure or temperature. The main method, r²SCAN, relaxed it at 0 K within its space group, and searched its primitive cell for a lower electronic or magnetic state. Its Fermi surface is in r²SCAN, PBEsol, LAK (the meta-GGA of Lebeda, Aschebrock and Kümmel), HSE06 and r²SCAN with spin–orbit coupling, all from that structure and any moments, with no further search. Spin–orbit coupling is left out unless it's named. The interpolated bands were cut into sheets at a row of energies, for a thermal mean at 295 K, and Chambers's formula was summed over the electrons' semiclassical orbits on them, without magnetic breakdown. Except in any section on phonons, the scattering isn't calculated. Every state is assumed to have either the same mean free path λ or the same relaxation time, whose size then cancels from the weak-field Hall coefficient.", "definitions": "The Hall tensor R is that of E = (R B) × J, and is negative for electrons. Its mean is a third of its trace. The Hall density is 1/|eR|, from that mean, and counts the carriers only for a single round pocket. ρλ is the resistivity times an equal path, and its mean is that of the mean conductivity. The Hall mobility is the size of the mean R over the mean resistivity, so in an anisotropic metal it mixes directions. It's left out where the anisotropy is extreme, or puts it above the mobility for every choice of axes. The ballistic conductance is per area of the named plane. x lies along a, y in the plane of a and b, and z at right angles to both.", "tests": "Our tests, as shares of a Hall tensor's largest component (or of 0.5e-10 m³/C, if that is more), for assumed scattering: in the main method, finer meshes and sheets moved about 4,000 metals' tensors at 0 K by a median 0.3%, about one in 100 by over 10%, and the worst by 56%. Our own sum over the triangles stands in for the orbits where the usual sheets failed, where ρλ differs over tenfold between directions, or where the tensors at 0 and 295 K lie very far apart. In PBEsol, VASP with BoltzTraP2 repeated 131 cells of up to 8 atoms within a median 2.5% for equal paths and 5% for equal times, though a tenth were over about 20% off, and the worst 73%. The finer settings moved the mean transverse magnetoresistance at 100 T nm by a median 0.3% of itself and up to 20%, where it's over 0.001%. HSE06's k-mesh is twice as coarse as the others', and neither it nor the phonons' meshes were tested.", "lab_check": "Our Hall coefficients missed their lab check, which was fixed beforehand for equal paths. In 15 nonmagnetic compounds at room temperature, two of them silicides and none an aluminide, the main method's differed from the measured ones by a median 59%, with one sign wrong, and 5 of 14 elements' signs were wrong too. For equal times the compounds' differed by 57%, with no sign wrong. With the phonons' own scattering they differed by 39%, with no sign wrong, in the 14 that gave a value. Most of the measurements are of films or were read off figures, and three doubtful ones were left out. Other studies of three of our worst misses, which we looked for only afterwards, differ from those used by up to tenfold and lie nearer to ours, so these figures may overstate our errors up to twofold.", "series": ["Crystals in P-62m with 3 Ag, 3 Lu and 1+2 X in the primitive cell: Hall coefficients"], "doubts": ["Some of these results are doubtful; see the notes after them."], "with_the_phonons'_scattering": "Its phonons weren't calculated, so its stability is unchecked too.", "Hall_coefficient_at_295_K_for_assumed_scattering_1e-10_m3_C": {"r²SCAN": {"equal_mean_free_paths": {"field along a": -25.3, "field along c": 51.7, "mean": 0.341}, "equal_relaxation_times": {"field along a": -20.2, "field along c": 79.8, "mean": 13.2}}, "PBEsol": {"equal_mean_free_paths": {"field along a": -13.0, "field along c": 53.2, "mean": 9.06}, "equal_relaxation_times": {"field along a": -13.6, "field along c": 80.7, "mean": 17.8}}, "LAK": {"equal_mean_free_paths": {"field along a": -25.3, "field along c": 51.1, "mean": 0.143}, "equal_relaxation_times": {"field along a": -21.3, "field along c": 77.5, "mean": 11.7}}, "HSE06": {"equal_mean_free_paths": {"field along a": -32.1, "field along c": 56.3, "mean": -2.65}, "equal_relaxation_times": {"field along a": -23.4, "field along c": 88.8, "mean": 14.0}}, "r²SCAN with spin–orbit coupling": {"equal_mean_free_paths": {"field along a": -28.0, "field along c": 51.6, "mean": -1.43}, "equal_relaxation_times": {"field along a": -24.0, "field along c": 74.3, "mean": 8.81}}}, "its_mean_for_equal_paths": {"sign": "The methods disagree on its sign.", "range_across_methods_1e-10_m3_C": 11.7, "as_percent_of_their_mean_size": 430.0, "equal_times_give_the_opposite_sign_in": ["HSE06", "r²SCAN with spin–orbit coupling"]}, "from_that_mean": {"PBEsol": {"sign": "as of holes", "Hall_density_1e22_per_cm3": 0.689, "Hall_density_per_atom": 0.155, "Hall_mobility_for_each_nm_of_path_cm2_V_s": 1.4}}, "by_band_in_r²SCAN_for_equal_paths": {"about": "The bands near the Fermi level, upwards in energy, but for those with next to no part. Two that a screw axis sticks together on a face of the zone count as one.", "bands": [{"percent_of_the_conductivity": 1.0, "part_of_the_mean_Hall_coefficient_1e-10_m3_C": 2.29}, {"percent_of_the_conductivity": 11.9, "part_of_the_mean_Hall_coefficient_1e-10_m3_C": 13.2}, {"percent_of_the_conductivity": 27.7, "part_of_the_mean_Hall_coefficient_1e-10_m3_C": 16.5}, {"percent_of_the_conductivity": 59.4, "part_of_the_mean_Hall_coefficient_1e-10_m3_C": -31.5}, {"percent_of_the_conductivity": 0.0, "part_of_the_mean_Hall_coefficient_1e-10_m3_C": -0.014}]}, "magnetoresistance": {"about": "The rise of the resistivity in a field, in % and to no finer than 0.001, for equal paths. It depends only on the field times the path. A mean is over fields and currents along x, y and z. These values have no lab check.", "transverse_mean": {"r²SCAN": {"100 T nm": 1.4, "1000 T nm": 74.0}, "PBEsol": {"100 T nm": 1.5, "1000 T nm": 60.0}, "LAK": {"100 T nm": 1.3, "1000 T nm": 72.0}, "HSE06": {"100 T nm": 1.4, "1000 T nm": 79.0}, "r²SCAN with spin–orbit coupling": {"100 T nm": 1.5, "1000 T nm": 75.0}}, "longitudinal_mean": {"r²SCAN": {"100 T nm": 0.4, "1000 T nm": 11.0}, "PBEsol": {"100 T nm": 0.5, "1000 T nm": 12.0}, "LAK": {"100 T nm": 0.41, "1000 T nm": 12.0}, "HSE06": {"100 T nm": 0.38, "1000 T nm": 12.0}, "r²SCAN with spin–orbit coupling": {"100 T nm": 0.43, "1000 T nm": 12.0}}, "in_r²SCAN_at_100_T_nm": {"field along x": {"current along x": 0.6, "current along y": 1.9, "current along z": 1.9}, "field along y": {"current along x": 1.9, "current along y": 0.57, "current along z": 1.9}, "field along z": {"current along x": 0.44, "current along y": 0.44, "current along z": 0.01}}}, "Fermi_surface": {"r²SCAN": {"rho_lambda_1e-16_ohm_m2": {"along a": 100.0, "along c": 45.6, "mean": 71.6}, "mean_speed_1e5_m_s": 4.93, "ballistic_conductance_1e15_S_m2": {"(0001)": 0.135, "(10-10)": 0.0822, "(11-20)": 0.0799, "(10-11)": 0.124}}, "PBEsol": {"rho_lambda_1e-16_ohm_m2": {"along a": 92.6, "along c": 40.2, "mean": 64.6}, "mean_speed_1e5_m_s": 4.8, "ballistic_conductance_1e15_S_m2": {"(0001)": 0.152, "(10-10)": 0.0894, "(11-20)": 0.0872, "(10-11)": 0.139}}, "LAK": {"rho_lambda_1e-16_ohm_m2": {"along a": 97.6, "along c": 45.4, "mean": 70.6}, "mean_speed_1e5_m_s": 5.22, "ballistic_conductance_1e15_S_m2": {"(0001)": 0.136, "(10-10)": 0.084, "(11-20)": 0.0817, "(10-11)": 0.125}}, "HSE06": {"rho_lambda_1e-16_ohm_m2": {"along a": 107.0, "along c": 49.3, "mean": 76.9}, "mean_speed_1e5_m_s": 5.65, "ballistic_conductance_1e15_S_m2": {"(0001)": 0.125, "(10-10)": 0.0767, "(11-20)": 0.0746, "(10-11)": 0.115}}, "r²SCAN with spin–orbit coupling": {"rho_lambda_1e-16_ohm_m2": {"along a": 101.0, "along c": 47.1, "mean": 73.2}, "mean_speed_1e5_m_s": 4.79, "ballistic_conductance_1e15_S_m2": {"(0001)": 0.131, "(10-10)": 0.0814, "(11-20)": 0.0788, "(10-11)": 0.121}}}, "at_0_K": {"Hall_coefficient_1e-10_m3_C": {"r²SCAN": {"equal_mean_free_paths": {"field along a": -31.8, "field along c": 49.3, "mean": -4.74}, "equal_relaxation_times": {"field along a": -25.5, "field along c": 78.2, "mean": 9.1}}, "PBEsol": {"equal_mean_free_paths": {"field along a": -16.3, "field along c": 49.8, "mean": 5.76}, "equal_relaxation_times": {"field along a": -17.6, "field along c": 77.8, "mean": 14.2}}, "LAK": {"equal_mean_free_paths": {"field along a": -31.6, "field along c": 47.1, "mean": -5.38}, "equal_relaxation_times": {"field along a": -24.2, "field along c": 75.2, "mean": 8.94}}, "HSE06": {"equal_mean_free_paths": {"field along a": -35.9, "field along c": 55.7, "mean": -5.36}, "equal_relaxation_times": {"field along a": -25.8, "field along c": 89.5, "mean": 12.6}}, "r²SCAN with spin–orbit coupling": {"equal_mean_free_paths": {"field along a": -33.6, "field along c": 49.9, "mean": -5.79}, "equal_relaxation_times": {"field along a": -28.5, "field along c": 73.6, "mean": 5.53}}}, "largest_change_of_a_component_with_finer_meshes_and_sheets_in_r²SCAN": {"equal_mean_free_paths": {"1e-10_m3_C": 0.11, "percent_of_the_largest_component": 0.2}, "equal_relaxation_times": {"1e-10_m3_C": 0.23, "percent_of_the_largest_component": 0.3}}}, "copper_calculated_likewise": {"Hall_coefficient_at_295_K_1e-10_m3_C": {"with_the_phonons'_scattering": {"r²SCAN": -0.399, "PBEsol": -0.389, "RPBE": -0.477}, "equal_mean_free_paths": {"r²SCAN": -0.357, "PBEsol": -0.358, "LAK": -0.35, "HSE06": -0.375}, "equal_relaxation_times": {"r²SCAN": -0.452, "PBEsol": -0.453, "LAK": -0.444, "HSE06": -0.472}}, "transverse_magnetoresistance_at_100_T_nm_percent": {"r²SCAN": 0.027, "PBEsol": 0.027, "LAK": 0.027, "HSE06": 0.028}}, "structure_in_r²SCAN": {"conventional_cell": {"lengths_A": [7.2743, 7.2743, 4.4225], "angles_deg": [90.0, 90.0, 120.0]}, "primitive_vectors_A": [[7.2743, 0.0, 0.0], [-3.6371, 6.2997, 0.0], [0.0, 0.0, 4.4225]], "fractional_sites": [["Lu", 0.4308, 0.0, 0.0], ["Lu", 0.0, 0.4308, 0.0], ["Lu", 0.5692, 0.5692, 0.0], ["Ag", 0.7533, 0.0, 0.5], ["Ag", 0.0, 0.7533, 0.5], ["Ag", 0.2467, 0.2467, 0.5], ["Sn", 0.0, 0.0, 0.0], ["Sn", 0.3333, 0.6667, 0.5], ["Sn", 0.6667, 0.3333, 0.5]]}, "notes_on_the_results": {"doubts": ["In r²SCAN its bands' parts of the mean Hall coefficient for equal paths nearly cancel, so unequal scattering could change even its sign.", "In r²SCAN its ρλ differs 2.2-fold between directions, so a polycrystal's Hall coefficient can lie far from this mean."]}, "run_times": ["r²SCAN relaxation of the crystal, with a search for lower electronic states, in our DFT code (9 atoms): 239 s on 32 vCPUs (Intel Xeon).", "r²SCAN Fermi sheets at 295 K, with their orbits in a magnetic field, in our DFT code (9 atoms): 60 s on 16 vCPUs (Intel Xeon).", "r²SCAN Fermi sheets at 0 K, with their orbits in a magnetic field, in our DFT code, 2 runs (9 atoms): 26 to 120 s each on 16 vCPUs (Intel Xeon).", "PBEsol Fermi sheets at 295 K, with their orbits in a magnetic field, in our DFT code (9 atoms): 43 s on 16 vCPUs (AMD EPYC).", "PBEsol Fermi sheets at 0 K, with their orbits in a magnetic field, in our DFT code (9 atoms): 32 s on 16 vCPUs (AMD EPYC 9755).", "LAK Fermi sheets at 295 K, with their orbits in a magnetic field, in our DFT code (9 atoms): 70 s on 16 vCPUs (AMD EPYC 9755).", "LAK Fermi sheets at 0 K, with their orbits in a magnetic field, in our DFT code (9 atoms): 43 s on 16 vCPUs (AMD EPYC 9755).", "HSE06 Fermi sheets at 295 K, with their orbits in a magnetic field, in our DFT code (9 atoms): 122 s on 16 vCPUs (AMD EPYC).", "HSE06 Fermi sheets at 0 K, with their orbits in a magnetic field, in our DFT code (9 atoms): 82 s on 16 vCPUs (AMD EPYC).", "r²SCAN with spin–orbit coupling Fermi sheets at 295 K, with their orbits in a magnetic field, in our DFT code (9 atoms): 108 s on 16 vCPUs (AMD EPYC).", "r²SCAN with spin–orbit coupling Fermi sheets at 0 K, with their orbits in a magnetic field, in our DFT code (9 atoms): 101 s on 16 vCPUs (AMD EPYC)."]}